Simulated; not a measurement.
{"material": "CuZn with Au on 1 of 10 Cu sites and Ga on 3 of 10 Zn sites", "family": "alloyed compounds of solder joints and wire bonds", "design": {"compound": "CuZn", "pad_additive": "Au", "pad_percent": 10, "solder_additive": "Ga", "solder_percent": 30}, "formula": "Cu9AuZn7Ga3", "started_from": "a measured structure of the plain compound (Wyckoff, Crystal Structures, volume 1, 1963; Crystallography Open Database 9008814)", "space_group_of_that_start": "Pm-3m", "method": "r²SCAN, at 0 K, with the cell and atoms relaxed and without spin–orbit coupling", "check_against_measurements": {"summary": "For plain compounds the change of volume passed its check against diffraction, where differences between two missed by 1.6 percentage points (root mean square, 106 crystals), or 2.1 for those of Fe and Co (19). So did an additive's effect on it in alloys without Fe or Co, missing by 0.8 in 10 series. The heat was compared with calorimetry on 52 crystals, and on 11 additions, whose effects it missed by 3.7 kJ for each mole of atoms, against a bar of 2.5, and the energy above rivals is unchecked.", "properties": {"change of volume": {"bar": "missed, with an error in an additive's effect of 1.01 percentage points in alloys with Fe or Co, the only ones that missed, against a bar of 1 and 1.7 for predicting no change", "least_change_taken_as_resolved": "2.2 percentage points"}, "heat of reaction": {"bar": "missed, with an error in a change of 11 kJ for each mole of atoms, against a bar of 8 and 27 for predicting no change", "least_change_taken_as_resolved": "11.1 kJ/mol of atoms"}}}, "warnings": "The compound is in the lowest of the ordered structures that were tried, which isn't always the one that is known, and it may form only when hot or under pressure. Most measured compounds of Cu, Ni, Fe and Co give out more heat than is calculated, so a positive heat needn't mean that one doesn't form. The rivals are the elements and a list of binary compounds, calculated in the same way, with no solid solutions or ternary compounds. Phonons aren't tested.", "volume_change_on_forming_from_the_solid_elements_percent": -7.02, "heat_of_formation_kJ_per_mole_of_atoms": -9.72, "energy_above_its_rivals_kJ_per_mole_of_atoms": 3.18, "rivals_lowest_mixture_by_shares_of_the_atoms": {"AuGa2": 0.058, "AuZn": 0.061, "Cu5Zn8": 0.519, "Cu9Ga4": 0.362}, "largest_move_of_an_atom_on_relaxing_angstrom": 0.15, "largest_strain_of_the_cells_shape_percent": 1.1, "passes_the_test_of_stability": true, "test_of_stability": "On relaxing, no atom moves by over 0.6 Å and the cell's shape strains by at most 12%. The crystal also lies at most 5 kJ for each mole of atoms above its rivals, or, if the compound without additives already lies above its own rivals, at most 5 kJ more than that.", "volume_cubic_angstrom_per_atom": 12.975, "density_g_per_cm3": 9.187, "structure_before_relaxing": {"cell_angstrom": [[6.6244, 0.0, 0.0], [-2.6497, 6.0713, 0.0], [-1.3249, -0.5782, 6.4647]], "symbols": ["Au", "Ga", "Cu", "Ga", "Cu", "Zn", "Cu", "Zn", "Cu", "Zn", "Cu", "Zn", "Cu", "Zn", "Cu", "Zn", "Cu", "Ga", "Cu", "Zn"], "fractional_positions": [[0.0, 0.0, 0.0], [0.75, 0.2, 0.85], [-0.0, 0.2, 0.6], [0.75, 0.4, 0.45], [0.5, 0.0, 0.5], [0.25, 0.2, 0.35], [0.0, 0.4, 0.2], [0.75, 0.6, 0.05], [0.5, 0.2, 0.1], [0.25, 0.4, 0.95], [0.0, 0.6, 0.8], [0.75, 0.8, 0.65], [0.5, 0.4, 0.7], [0.25, 0.6, 0.55], [0.0, 0.8, 0.4], [0.75, 0.0, 0.25], [0.5, 0.6, 0.3], [0.25, 0.8, 0.15], [0.5, 0.8, 0.9], [0.25, 0.0, 0.75]]}, "structure_after_relaxing": {"cell_angstrom": [[6.6302, 0.0371, 0.0158], [-2.6191, 6.0237, -0.0472], [-1.3139, -0.6258, 6.4826]], "symbols": ["Au", "Ga", "Cu", "Ga", "Cu", "Zn", "Cu", "Zn", "Cu", "Zn", "Cu", "Zn", "Cu", "Zn", "Cu", "Zn", "Cu", "Ga", "Cu", "Zn"], "fractional_positions": [[0.00146, 0.00047, -0.00054], [0.73675, 0.20817, 0.85638], [-0.00848, 0.20403, 0.61032], [0.75766, 0.40314, 0.44311], [0.50196, 0.00592, 0.50143], [0.23993, 0.20019, 0.36816], [0.0085, 0.40749, 0.19664], [0.73153, 0.58592, 0.04843], [0.48897, 0.18991, 0.11062], [0.26888, 0.41498, 0.94308], [-0.00408, 0.59513, 0.80229], [0.74972, 0.79892, 0.63328], [0.50808, 0.41036, 0.6894], [0.25161, 0.60073, 0.55656], [0.00529, 0.79425, 0.39133], [0.74746, -0.00632, 0.26345], [0.49274, 0.58215, 0.30462], [0.26455, 0.7916, 0.15217], [0.50667, 0.81103, 0.89414], [0.25081, 0.00194, 0.73515]]}, "additives_sites": "One ordered arrangement, the lowest that the learned potential PET-MAD found on relaxing candidates. It also gave the starting volume.", "run_times": ["search of arrangements with the learned potential PET-MAD (20 atoms): 52 s on 16 vCPUs (AMD EPYC).", "r²SCAN relaxation of the cell, 2 runs (20 atoms): 464 to 2,024 s each on 16 vCPUs (AMD EPYC).", "r²SCAN bands in the DFT code (20 atoms): 315 s on 16 vCPUs (Intel Xeon)."]}